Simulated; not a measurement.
{"material": "amorphous SiO₂/largely crystalline HfO₂ with an oxide layer of 75% Eu and 25% La", "family": "dipole layers between amorphous silica and largely crystalline hafnia", "design": {"dopant": "Eu", "codopant": "La", "share": 25}, "added_cations_1e14_per_cm2": {"Eu": 5.44, "La": 1.81}, "method": "Learned potentials made this structure. NEP89 quenched the two films, and PET-MAD relaxed them, and then, with every mass set to 25 u, melted the middle of the stack at 5000 K, held it at 3200 K for 4.5 ps, cooled it to 1400 K in 9 ps and then to 100 K, and relaxed it. r²SCAN in VASP at 420 eV (PAW, Γ point, dipole correction) then relaxed it for up to 12 steps, towards 0.12 eV/Å. Atoms tagged 0 stayed where the potentials put them, and those tagged 2 moved as one body. A threshold shift is the vacuum step of a blank, which is the same stack with a layer of HfO₂, less this stack's. The learned potential is poor for open 4f shells, so it melted Y in place of Eu, and only the DFT relaxation tells the two apart. There Eu is trivalent, with its 4f electrons held in the core, so their levels are left out of the gap. Our DFT code has no PAW file of Eu, Gd or Yb with 4f in the core, so VASP calculated these cells. The undoped ones are our DFT code's.", "check_against_measurements": "This method missed its check: for six elements, differences between mean shifts were 0.32 V off, where 0.25 was allowed and predicting no change gives 0.44. That supports a large change's direction, and not its size. The other quantities are unchecked. No measured shift was compared for Eu.", "limits": "There is no silicon channel, gate metal or fixed charge, and the layer was put at the interface by hand. The potentials have no explicit long-range electrostatics. PET-MAD's energies favour large dipoles more than r²SCAN's do, so it probably exaggerates differences between layers. The slab's free faces can set its gap. The melt's height is fixed by an assumed volume for each oxide, which the added thickness mostly repeats.", "note": "This is one small glass. Its step scatters from glass to glass by 0.6 to 1.2 V, depending on the layer, so only the mean of many is a prediction. A state's shares are of its weight inside VASP's PAW spheres, and another division would give other shares.", "zero_of_the_shifts": "The blank only adds HfO₂ to HfO₂, which should shift nothing, yet its vacuum step lies 0.26 ± 0.05 V from that of the stack with no layer, for an unknown cause. So the zero of these shifts is unsure by about that much, and those from the blank were mostly more negative than the measured ones.", "threshold_shift_of_all_cells_V": {"mean": -0.453, "standard_error": 0.068, "cells": 128, "mean_from_the_stack_with_no_layer": -0.188}, "r2SCAN": {"vacuum_step_hafnia_less_silica_eV": 0.229, "slab_gap_eV": 3.755, "highest_filled_state_shares": {"Si": 0.0, "O": 0.91, "Hf": 0.08, "Eu": 0.01, "La": 0.0}, "lowest_empty_state_shares": {"Si": 0.1, "O": 0.31, "Hf": 0.01, "Eu": 0.4, "La": 0.18}, "threshold_shift_V": -1.709, "largest_force_left_eV_per_angstrom": 0.301, "dopants": {"Eu": {"effective_coordination_number": 5.31, "oxygen_bond_angstrom": 2.29, "share_of_its_oxygens_on_Si": 0.48, "share_of_its_oxygens_on_Hf": 0.52}, "La": {"effective_coordination_number": 4.81, "oxygen_bond_angstrom": 2.374, "share_of_its_oxygens_on_Si": 0.6, "share_of_its_oxygens_on_Hf": 0.3}}, "Si_O_Si_bridges": 41, "oxygens_on_one_Si": 14, "O_O_bonds": 0}, "structure_from_the_learned_potentials": {"cell_angstrom": [10.5, 10.5, 29.0], "elements": "Si O Si O O O O O O Si O O Si O O O Si O O O Si O O O Si O O O O O Si O Si Si Si Si Si Si O O O O O Si Si O O O Si O O Si O Si Si O O Si O Si O O O O Si O O O O O Si O O Hf O O O O O O O O Hf Hf O Hf O O Hf O O O O O O O O O Hf Hf Hf Hf Hf Hf Hf O Hf O O O O O Hf Hf Hf Hf O O O Hf O O O Hf O O O Hf O O O O O Hf Hf O O O O Hf O Hf O O O Eu O Eu O Eu O Eu Eu O Eu O O O O O O O La La", "tags": "00101001100001000111111100000101000011100011011011010110011001000110111021122122111211212121211222121211122111121121221122221122221212211212122111111111111111111111", "positions_angstrom": [[4.132, 8.754, 5.818], [2.688, 8.373, 5.116], [8.912, 0.033, 12.461], [7.721, 10.191, 6.179], [7.985, 9.571, 11.522], [3.812, 10.216, 6.425], [1.936, 1.716, 5.936], [1.998, 3.455, 9.763], [4.258, 9.566, 11.751], [5.612, 3.394, 6.529], [0.353, 2.418, 8.026], [10.269, 0.332, 6.532], [8.254, 7.881, 8.353], [8.166, 4.032, 12.441], [8.756, 3.938, 7.788], [3.432, 5.638, 8.236], [9.342, 2.672, 8.619], [2.087, 1.011, 10.731], [4.548, 6.934, 11.951], [4.308, 2.362, 10.187], [4.461, 8.244, 10.923], [6.836, 2.73, 10.451], [5.279, 4.781, 10.523], [1.481, 6.101, 9.81], [0.407, 1.832, 6.487], [3.043, 1.366, 8.205], [9.001, 9.326, 8.336], [4.945, 4.82, 6.106], [0.233, 7.231, 5.437], [10.438, 10.362, 11.877], [9.237, 6.753, 5.876], [3.386, 7.911, 9.761], [8.638, 3.799, 6.161], [2.546, 6.866, 8.861], [3.883, 5.871, 6.681], [1.753, 7.31, 5.963], [1.676, 4.732, 10.699], [9.687, 2.402, 17.003], [3.005, 3.375, 14.427], [9.83, 2.774, 5.66], [2.514, 5.866, 5.786], [5.71, 3.415, 8.134], [0.701, 2.257, 12.713], [1.236, 0.896, 12.141], [7.04, 8.724, 5.96], [8.399, 3.043, 17.922], [8.982, 10.155, 14.011], [8.46, 1.379, 8.141], [5.52, 3.338, 9.759], [8.259, 1.512, 12.317], [4.424, 7.41, 6.706], [7.322, 8.185, 11.056], [5.634, 8.903, 5.155], [4.477, 5.305, 11.839], [8.164, 2.821, 11.365], [9.16, 6.843, 7.499], [8.917, 5.226, 5.448], [2.794, 2.027, 9.683], [8.267, 7.399, 9.924], [3.354, 1.25, 6.637], [6.888, 8.104, 7.481], [0.398, 4.737, 11.639], [7.098, 3.296, 5.864], [4.581, 2.198, 6.125], [8.854, 0.055, 7.291], [2.095, 0.08, 13.279], [2.927, 4.89, 11.744], [1.863, 7.658, 7.583], [7.318, 7.16, 12.288], [5.945, 8.35, 10.255], [4.569, 3.507, 14.347], [8.114, 7.74, 5.213], [9.179, 1.499, 23.83], [6.81, 1.678, 18.322], [2.816, 1.512, 20.224], [6.37, 1.497, 23.88], [9.18, 5.002, 23.828], [7.863, 1.665, 20.137], [1.44, 3.248, 22.068], [3.936, 8.498, 23.831], [2.624, 8.487, 20.288], [0.181, 4.926, 19.763], [1.206, 8.407, 17.654], [10.474, 10.246, 23.457], [5.013, 1.183, 19.044], [3.942, 3.117, 19.529], [3.93, 1.504, 23.826], [7.558, 5.08, 15.716], [7.808, 1.499, 22.357], [7.006, 1.373, 16.289], [3.972, 6.747, 21.871], [5.407, 3.793, 15.704], [9.186, 8.5, 23.831], [7.768, 7.89, 15.264], [0.757, 5.273, 16.157], [3.928, 5.002, 23.832], [6.369, 4.997, 23.881], [3.965, 3.255, 21.871], [6.12, 5.173, 17.197], [5.224, 6.748, 23.457], [6.667, 8.265, 18.768], [2.559, 5.0, 22.355], [9.505, 3.243, 19.773], [9.224, 6.484, 19.725], [3.782, 6.894, 19.769], [6.69, 3.249, 22.068], [10.477, 6.748, 23.453], [10.44, 1.548, 20.031], [5.399, 6.506, 18.656], [7.68, 10.167, 18.452], [2.217, 8.412, 15.709], [9.216, 3.247, 21.874], [1.411, 4.965, 18.009], [4.11, 8.251, 16.469], [7.807, 4.999, 22.357], [3.698, 10.228, 19.694], [9.219, 10.247, 21.873], [1.121, 4.999, 23.878], [5.321, 2.165, 13.747], [9.359, 10.463, 19.72], [1.12, 1.498, 23.884], [6.377, 8.5, 23.882], [6.694, 10.248, 22.065], [5.22, 3.249, 23.455], [5.136, 8.714, 19.921], [5.887, 8.991, 17.1], [6.695, 6.75, 22.07], [5.227, 10.247, 23.455], [1.444, 10.249, 22.069], [3.97, 10.245, 21.874], [8.119, 4.923, 20.244], [9.22, 6.75, 21.871], [0.023, 6.779, 18.143], [2.563, 8.5, 22.357], [2.556, 1.499, 22.358], [5.763, 3.594, 18.509], [3.088, 5.02, 20.192], [1.446, 6.75, 22.063], [10.165, 8.634, 16.273], [10.47, 3.247, 23.457], [8.219, 8.336, 20.192], [7.812, 8.499, 22.358], [1.127, 8.497, 23.88], [4.798, 8.888, 14.643], [7.854, 6.603, 18.06], [8.147, 9.905, 16.153], [5.05, 4.797, 13.288], [4.239, 0.155, 13.525], [2.962, 3.697, 17.984], [6.158, 7.082, 14.274], [2.655, 6.84, 18.005], [7.389, 2.972, 14.823], [9.176, 5.92, 12.011], [10.11, 6.532, 13.791], [9.261, 6.488, 16.155], [0.302, 3.19, 17.877], [0.282, 9.317, 19.104], [9.547, 2.872, 15.448], [3.105, 9.51, 17.879], [9.336, 2.882, 10.216], [4.981, 6.456, 16.049], [9.693, 0.813, 17.199], [0.6, 8.753, 14.182], [0.877, 4.05, 14.133]]}, "structure_after_r2SCAN": {"cell_angstrom": [10.5, 10.5, 29.0], "elements": "Si O Si O O O O O O Si O O Si O O O Si O O O Si O O O Si O O O O O Si O Si Si Si Si Si Si O O O O O Si Si O O O Si O O Si O Si Si O O Si O Si O O O O Si O O O O O Si O O Hf O O O O O O O O Hf Hf O Hf O O Hf O O O O O O O O O Hf Hf Hf Hf Hf Hf Hf O Hf O O O O O Hf Hf Hf Hf O O O Hf O O O Hf O O O Hf O O O O O Hf Hf O O O O Hf O Hf O O O Eu O Eu O Eu O Eu Eu O Eu O O O O O O O La La", "tags": "00101001100001000111111100000101000011100011011011010110011001000110111021122122111211212121211222121211122111121121221122221122221212211212122111111111111111111111", "positions_angstrom": [[4.132, 8.754, 5.818], [2.688, 8.373, 5.116], [8.909, -0.018, 12.33], [7.721, 10.191, 6.179], [7.901, 9.519, 11.477], [3.812, 10.216, 6.425], [1.936, 1.716, 5.936], [2.059, 3.47, 9.667], [4.293, 9.597, 11.685], [5.612, 3.394, 6.529], [0.353, 2.418, 8.026], [10.269, 0.332, 6.532], [8.254, 7.881, 8.353], [8.172, 3.989, 12.414], [8.756, 3.938, 7.788], [3.432, 5.638, 8.236], [9.342, 2.672, 8.619], [2.062, 1.018, 10.662], [4.503, 6.92, 11.924], [4.325, 2.349, 10.188], [4.447, 8.242, 10.909], [6.853, 2.749, 10.404], [5.269, 4.793, 10.472], [1.465, 6.089, 9.789], [0.407, 1.832, 6.487], [3.043, 1.366, 8.205], [9.001, 9.326, 8.336], [4.945, 4.82, 6.106], [0.233, 7.231, 5.437], [10.375, 10.32, 11.612], [9.237, 6.753, 5.876], [3.347, 7.925, 9.76], [8.638, 3.799, 6.161], [2.546, 6.866, 8.861], [3.883, 5.871, 6.681], [1.753, 7.31, 5.963], [1.692, 4.696, 10.642], [9.742, 2.38, 16.881], [3.107, 2.928, 14.154], [9.83, 2.774, 5.66], [2.514, 5.866, 5.786], [5.71, 3.415, 8.134], [0.584, 2.135, 12.654], [1.157, 0.817, 12.023], [7.04, 8.724, 5.96], [8.403, 3.048, 17.69], [9.082, 10.114, 13.868], [8.46, 1.379, 8.141], [5.522, 3.337, 9.752], [8.224, 1.451, 12.238], [4.424, 7.41, 6.706], [7.282, 8.12, 11.014], [5.634, 8.903, 5.155], [4.466, 5.293, 11.795], [8.161, 2.787, 11.339], [9.16, 6.843, 7.499], [8.917, 5.226, 5.448], [2.816, 2.029, 9.669], [8.272, 7.376, 9.892], [3.354, 1.25, 6.637], [6.888, 8.104, 7.481], [0.431, 4.583, 11.575], [7.098, 3.296, 5.864], [4.581, 2.198, 6.125], [8.854, 0.055, 7.291], [2.021, -0.048, 13.105], [2.92, 4.866, 11.705], [1.863, 7.658, 7.583], [7.285, 7.05, 12.189], [5.914, 8.263, 10.194], [4.639, 3.345, 14.194], [8.114, 7.74, 5.213], [9.179, 1.482, 23.572], [6.825, 1.636, 18.13], [2.826, 1.476, 19.978], [6.37, 1.479, 23.622], [9.18, 4.984, 23.57], [7.881, 1.655, 19.903], [1.44, 3.23, 21.81], [3.935, 8.48, 23.573], [2.632, 8.453, 20.023], [0.21, 4.9, 19.613], [1.266, 8.376, 17.506], [10.474, 10.228, 23.199], [5.028, 1.13, 18.823], [3.969, 3.051, 19.325], [3.93, 1.486, 23.568], [7.483, 5.079, 15.541], [7.807, 1.481, 22.099], [7.01, 1.29, 16.119], [3.971, 6.729, 21.613], [5.369, 3.684, 15.594], [9.186, 8.482, 23.572], [7.924, 7.807, 15.02], [0.946, 5.171, 16.013], [3.927, 4.984, 23.574], [6.369, 4.98, 23.623], [3.965, 3.237, 21.613], [6.084, 5.078, 17.052], [5.224, 6.73, 23.199], [6.71, 8.204, 18.597], [2.559, 4.982, 22.097], [9.519, 3.246, 19.571], [9.288, 6.475, 19.52], [3.834, 6.872, 19.554], [6.69, 3.231, 21.809], [10.477, 6.731, 23.194], [10.446, 1.55, 19.858], [5.491, 6.407, 18.538], [7.641, 10.124, 18.294], [2.256, 8.35, 15.536], [9.216, 3.229, 21.615], [1.508, 4.913, 17.911], [4.114, 8.166, 16.326], [7.807, 4.981, 22.098], [3.71, 10.203, 19.468], [9.219, 10.229, 21.615], [1.12, 4.981, 23.62], [5.518, 2.106, 13.563], [9.393, 10.478, 19.472], [1.12, 1.48, 23.626], [6.376, 8.482, 23.624], [6.693, 10.23, 21.807], [5.219, 3.231, 23.197], [5.125, 8.672, 19.66], [5.984, 8.812, 16.865], [6.695, 6.732, 21.812], [5.227, 10.229, 23.197], [1.443, 10.231, 21.81], [3.97, 10.227, 21.616], [8.15, 4.924, 19.997], [9.22, 6.732, 21.612], [0.158, 6.72, 17.989], [2.562, 8.482, 22.099], [2.556, 1.481, 22.1], [5.786, 3.523, 18.361], [3.055, 4.998, 19.908], [1.446, 6.732, 21.805], [10.238, 8.583, 16.143], [10.47, 3.229, 23.199], [8.239, 8.309, 19.982], [7.812, 8.481, 22.1], [1.127, 8.479, 23.622], [4.808, 8.79, 14.508], [7.953, 6.631, 17.875], [8.177, 9.811, 16.006], [5.014, 4.72, 13.219], [4.206, 0.17, 13.532], [3.026, 3.617, 17.762], [6.201, 6.941, 14.212], [2.773, 6.836, 17.782], [7.473, 2.922, 14.677], [9.225, 5.863, 11.877], [10.22, 6.411, 13.664], [9.353, 6.362, 16.002], [0.337, 3.195, 17.751], [0.283, 9.278, 18.91], [9.67, 2.812, 15.314], [3.146, 9.51, 17.649], [9.341, 2.878, 10.203], [4.921, 6.335, 15.967], [9.685, 0.798, 17.179], [0.631, 8.623, 14.037], [1.013, 3.911, 14.055]]}, "run_times": ["melt and quench of 2 cells with the learned potential PET-MAD, 64 runs (164 atoms): 1,841 to 7,386 s each on 4 vCPUs (AMD EPYC, Intel Xeon).", "r²SCAN relaxation in VASP, 128 runs (164 atoms): 1,684 to 7,032 s each on 16 vCPUs (AMD EPYC, Intel Xeon).", "HSE06 single point in VASP, 4 runs (164 atoms): 1,469 to 5,395 s each on 16 vCPUs (AMD EPYC, Intel Xeon)."]}